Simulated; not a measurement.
{"formula": "SrLaO2At", "space_group": "P2_1/m", "property": "electric field gradients and quadrupole couplings", "method": {"name": "r²SCAN+rVV10", "program": "dft", "known_error": "In our tests on 74 crystals, 83 quadrupole couplings of various elements lay typically 10% from the measured ones, and within 25% four times in five, though small ones can be far off."}, "notes": ["The gradients are for atoms at rest. Vzz is the tensor's principal value of largest size. A coupling is the size of eQVzz/h, for the isotope's tabulated quadrupole moment Q (Stone, IAEA, INDC(NDS)-0833, 2021). A site's number counts its element's sites in the structure's order.", "Spin–orbit coupling is left out, which can move the gradients at and beside At. In our tests it moved some heavy elements' by next to nothing, and Bi's in Bi₂Se₃ by over half.", "We haven't compared a gradient at At with measurement, so the known error doesn't cover it.", "The remaining notes are on the crystal's structure and ground state.", "Nearly all the compounds of At from which the hull is built are copies of like elements' compounds, so a missing competing phase is likelier than usual.", "Spin–orbit coupling, left out unless a result names it, is strong in At. In our r²SCAN tests it raised four astatides' formation energies by 0.2 eV per At atom, lowered KAtF₄'s by as much, and narrowed the astatides' gaps by up to 0.9 eV.", "The gap in r²SCAN+rVV10 is typically 20 to 30% too narrow, by our tests.", "With spin–orbit coupling a gap in r²SCAN+rVV10 is usually too narrow, so it needn't be nearer the real one than the gap without."], "caution": "Some of these results are doubtful; see the notes after them.", "values": {"sites": {"Sr": {"Vzz_1e21_V_per_m2": 8.33, "asymmetry": 0.43, "isotope": "87Sr", "quadrupole_coupling_size_MHz": 61.4, "highest_NQR_line_MHz": 10.1}, "La": {"Vzz_1e21_V_per_m2": 15.2, "asymmetry": 0.1, "Vzz_axis": "at 65° to its shortest bond (to O)", "isotope": "139La", "quadrupole_coupling_size_MHz": 75.6, "highest_NQR_line_MHz": 16.2}, "O1": {"Vzz_1e21_V_per_m2": 1.27, "asymmetry": 0.17, "isotope": "17O", "quadrupole_coupling_size_MHz": 0.789, "highest_NQR_line_MHz": 0.235}, "O2": {"Vzz_1e21_V_per_m2": 1.79, "asymmetry": 0.39, "isotope": "17O", "quadrupole_coupling_size_MHz": 1.11, "highest_NQR_line_MHz": 0.323}, "At": {"Vzz_1e21_V_per_m2": -10.5, "asymmetry": 0.81}}}, "structure": {"cell": {"a": 7.493, "b": 4.369, "c": 8.384, "beta": 105.73}, "sites": [["Sr", "2e", 0.1476, 0.25, 0.4156], ["La", "2e", 0.1441, 0.25, 0.904], ["O", "2e", 0.9817, 0.25, 0.1083], ["O", "2e", 0.9955, 0.25, 0.6378], ["At", "2e", 0.5442, 0.25, 0.2606]], "relaxed_in": "r²SCAN+rVV10", "starting_structure": "a guess, made by putting other elements into another crystal's structure, with its cell estimated from like compounds, by learned potentials and a fit to DFT's volumes"}, "ground_state": {"method": "r²SCAN+rVV10", "program": "dft", "energy_above_hull_meV_per_atom": 0, "magnetic_order": "none"}, "notes_on_the_results": {"notes": ["Where the asymmetry is near 1, Vzz's sign and axis say little."]}, "run_times": {"this_property": ["r²SCAN+rVV10 single point with electric field gradients (10 atoms, 140 k-points): 34 s on 4 vCPUs (Intel Xeon)."]}}